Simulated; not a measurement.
{"formula": "Mn2RhI6", "space_group": "C2/m", "property": "magnetic ground state among collinear orders", "method": {"name": "r²SCAN+U+rVV10 (U = 1.7 eV on Mn)", "program": "dft", "known_error": "On oxides and halides with a U in our tests, it told rightly whether a magnet has a net moment or is an antiferromagnet in 158 of 184, missed measured ordered moments by 0.3 μB on average, and gave an order to 10 of 11 that really have none. Its competing phases and elements may have used any of our builds. Put on one zero, their energies agreed within 0.13 meV per atom in nine of ten, but about one magnetic run in fifty ended in another state."}, "notes": ["The moments are spins alone, and a site's is that within a sphere whose radius is about 0.4 of its atom's shortest bond. That holds only a third to three quarters of a 4d or 5d ion's spin.", "A label such as I1 counts that element's sites, in the structure's order.", "The values with spin–orbit coupling rest on a further run, with no atom moved and the spins started along c. All the others leave it out.", "The magnetic orders were compared without spin–orbit coupling, which is strong on Rh, and can change which is lowest."], "caution": "Some of these results are doubtful; see the notes after them.", "values": {"magnetic_order": "antiferromagnetic", "kind_of_order_is_decided_in_this_method": true, "net_moment_μB_per_formula_unit": 0.0, "site_moments_μB": {"Mn": [4.58, -4.58], "Rh": [0.67, -0.67], "I1": [0.05, -0.05], "I2": [0.05, -0.05], "I3": [0.07, -0.07]}, "with_spin_orbit": {"sizes_of_spin_moments_μB": {"Mn": 4.58, "Rh": 0.68}}, "without_it_on_the_same_k_points": {"sizes_of_spin_moments_μB": {"Mn": 4.58, "Rh": 0.67}}, "list_of_orders": [{"order": "the ground state's order (spins opposed in all of the Mn–Rh pairs at 4.06 Å, none of the Mn–Mn pairs at 4.09 Å and none of the Mn–Rh pairs at 6.67 Å)", "energy_meV_per_magnetic_atom": -11.3}, {"order": "spins opposed in all of the Mn–Rh pairs at 4.06 Å, all of the Mn–Mn pairs at 4.09 Å and none of the Mn–Rh pairs at 6.67 Å", "energy_meV_per_magnetic_atom": -10.0}, {"order": "Mn opposed to Rh (spins opposed in all of the Mn–Rh pairs at 4.06 Å, none of the Mn–Mn pairs at 4.09 Å and all of the Mn–Rh pairs at 6.67 Å)", "energy_meV_per_magnetic_atom": -9.1}, {"order": "parallel spins", "energy_meV_per_magnetic_atom": 0}]}, "structure": {"cell": {"a": 15.182, "b": 4.141, "c": 9.726, "beta": 106.52}, "sites": [["Mn", "4i", 0.3285, 0, 0.6729], ["Rh", "2a", 0, 0, 0], ["I", "4i", 0.0295, 0, 0.2832], ["I", "4i", 0.3113, 0, 0.3681], ["I", "4i", 0.369, 0, 0.9746]], "relaxed_in": "r²SCAN+U+rVV10 (U = 1.7 eV on Mn)", "starting_structure": "a calculated one from the Alexandria database"}, "ground_state": {"method": "r²SCAN+U+rVV10", "program": "dft", "energy_above_hull_meV_per_atom": 62}, "notes_on_the_results": {"notes": ["By their coarse meshes of k-points, the list's energies can be several meV off.", "Spins are opposed in all of the Mn–Rh pairs at 4.06 Å and in none of the Mn–Mn pairs at 4.09 Å.", "This is the lowest state found from 18 collinear starts. The list's distances and energies, per Mn or Rh atom, are from rougher runs with fewer k-points, on the structure relaxed from parallel spins. With the two compared states relaxed and with the full k-points, this state lies 12.0 meV per Mn or Rh atom below parallel spins. The list leaves out further states, from −8.6 up.", "The electrons with a U may settle in several states, and this is the lowest that a search found in this cell.", "The ground state's band edges weren't searched for again with spin–orbit coupling, so its gap with that may be too wide.", "The crystal has moments on Rh, which has no U, and in our tests on such compounds so narrow a gap in r²SCAN+U+rVV10 was typically a seventh of HSE06's."]}}